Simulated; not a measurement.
{"formula": "C22H28Br2N4O2PtS2", "space_group": "P-1", "property": "Bader charges", "method": {"name": "r²SCAN+rVV10, with Bader's analysis of the density", "program": "our DFT code", "known_error": "In our tests on over 100 crystals, our DFT code's and VASP's mean charges of an element differed by 0.01 e in the median, and by about 0.3 e at most, in perchlorates, where our DFT code's match a calculation with all the electrons."}, "notes": ["Sites are numbered by element in the order of the structure's list, and are given only where an element's atoms differ by 0.05 e or more.", "A Bader charge is not an oxidation state: in a salt it's usually smaller, and in an alloy it also counts how the atoms share the space.", "Our own script averages the atoms' charges, and gives any maximum of the density on a bond between two like atoms of a non-metal or metalloid to those atoms.", "The values leave out spin–orbit coupling.", "The remaining notes are on the crystal's structure and ground state.", "In a crystal of molecules, the gap in r²SCAN+rVV10 was typically 35 to 45% narrower than by G₀W₀ in our tests.", "With spin–orbit coupling a gap in r²SCAN+rVV10 is usually too narrow, so it needn't be nearer the real one than the gap without."], "structure": {"cell": {"a": 8.366, "b": 8.76, "c": 9.72, "alpha": 104.89, "beta": 111.53, "gamma": 97.87}, "sites": [["N", "2i", 0.0826, 0.2737, 0.6726], ["N", "2i", 0.1281, 0.9576, 0.3746], ["H", "2i", 0.0048, 0.2597, 0.5583], ["H", "2i", 0.1545, 0.0477, 0.3316], ["H", "2i", 0.1398, 0.5693, 0.6352], ["H", "2i", 0.1588, 0.5548, 0.1439], ["H", "2i", 0.2167, 0.4825, 0.8704], ["H", "2i", 0.2629, 0.4456, 0.5668], ["H", "2i", 0.2492, 0.7575, 0.0306], ["H", "2i", 0.355, 0.3709, 0.8134], ["H", "2i", 0.3455, 0.5751, 0.415], ["H", "2i", 0.378, 0.2095, 0.4267], ["H", "2i", 0.4181, 0.7378, 0.8733], ["H", "2i", 0.4379, 0.7392, 0.6999], ["H", "2i", 0.4654, 0.0286, 0.8129], ["H", "2i", 0.4578, 0.3844, 0.1956], ["Pt", "1a", 0, 0, 0], ["C", "2i", 0.0252, 0.1622, 0.7252], ["C", "2i", 0.2354, 0.4139, 0.7684], ["C", "2i", 0.2368, 0.9699, 0.5262], ["C", "2i", 0.2567, 0.5211, 0.6728], ["C", "2i", 0.281, 0.6514, 0.2124], ["C", "2i", 0.3328, 0.7636, 0.1484], ["C", "2i", 0.3864, 0.6624, 0.3652], ["C", "2i", 0.4021, 0.1042, 0.6106], ["C", "2i", 0.4236, 0.6611, 0.7678], ["C", "2i", 0.4563, 0.2154, 0.5458], ["C", "2i", 0.491, 0.8845, 0.2358], ["O", "2i", 0.1984, 0.8736, 0.5881], ["S", "2i", 0.1426, 0.1735, 0.9141], ["Br", "2i", 0.0541, 0.247, 0.2181]], "relaxed_in": "r²SCAN+rVV10", "starting_structure": "a measured one from the Crystallography Open Database"}, "values": {"mean_charges_e": {"N": -1.31, "H": 0.11, "Pt": 0.3, "C": 0.23, "O": -1.21, "S": 0.11, "Br": -0.43}, "charges_of_unlike_sites_e": {"H1": 0.52, "H2": 0.48, "H3": 0.02, "H4": 0.07, "H5": 0.04, "H6": 0.0, "H7": 0.08, "H8": 0.05, "H9": 0.06, "H10": 0.06, "H11": 0.01, "H12": 0.02, "H13": 0.1, "H14": 0.02, "C1": 0.87, "C2": 0.36, "C3": 1.46, "C4": 0.03, "C5": -0.05, "C6": -0.04, "C7": -0.03, "C8": -0.03, "C9": -0.01, "C10": -0.05, "C11": -0.04}, "mean_basin_volumes_Å3": {"N": 13.0, "H": 6.1, "Pt": 25.0, "C": 9.4, "O": 16.3, "S": 25.9, "Br": 35.6}}, "ground_state": {"method": "r²SCAN+rVV10", "program": "our DFT code", "energy_above_hull_meV_per_atom": 168, "magnetic_order": "none"}, "run_times": {"this_property": ["Our DFT code, r²SCAN+rVV10 single point with Bader charges (61 atoms, 80 k-points): 31 s on 16 vCPUs (AMD EPYC)."]}}